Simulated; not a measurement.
{"formula": "Ba4AuS3", "space_group": "Pmmm", "property": "Bader charges", "method": {"name": "r²SCAN+rVV10, with Bader's analysis of the density", "program": "our DFT code", "known_error": "In our tests on over 100 crystals, our DFT code's and VASP's mean charges of an element differed by 0.01 e in the median, and by about 0.3 e at most, in perchlorates, where our DFT code's match a calculation with all the electrons."}, "notes": ["Sites are numbered by element in the order of the structure's list, and are given only where an element's atoms differ by 0.05 e or more.", "A Bader charge is not an oxidation state: in a salt it's usually smaller, and in an alloy it also counts how the atoms share the space.", "Our own script averages the atoms' charges, and gives any maximum of the density on a bond between two like atoms of a non-metal or metalloid to those atoms.", "Electrons between the atoms, as in an electride, count as an atom's unless the density has a maximum there.", "The values leave out spin–orbit coupling."], "caution": "The crystal's structure or ground state is in some doubt; see the notes after the results.", "structure": {"cell": {"a": 4.501, "b": 6.414, "c": 9.268}, "sites": [["Ba", "1a", 0, 0, 0], ["Ba", "1c", 0, 0, 0.5], ["Ba", "2t", 0.5, 0.5, 0.2619], ["Au", "1e", 0, 0.5, 0], ["S", "1g", 0, 0.5, 0.5], ["S", "2s", 0.5, 0, 0.2532]], "relaxed_in": "r²SCAN+rVV10", "starting_structure": "a calculated one from the Open Quantum Materials Database"}, "values": {"mean_charges_e": {"Ba": 1.4, "Au": -1.19, "S": -1.47}, "charges_of_unlike_sites_e": {"Ba1": 1.38, "Ba2": 1.45, "Ba3": 1.39}, "mean_basin_volumes_Å3": {"Ba": 28.2, "Au": 42.1, "S": 37.6}}, "ground_state": {"method": "r²SCAN+rVV10", "program": "our DFT code", "energy_above_hull_meV_per_atom": 90, "magnetic_order": "ferromagnetic", "kind_of_order_is_decided_in_this_method": false}, "notes_on_the_results": {"notes": ["The remaining notes are on the crystal's structure and ground state.", "The magnetic order is undecided, since no order with opposed spins was tried. DFT often gives a metal weak moments that the real one lacks, so this one's may not be real.", "Spin–orbit coupling takes the ground state's density of states at the Fermi level from 0.51 to 0.37 per eV per atom."]}, "run_times": {"this_property": ["Our DFT code, r²SCAN+rVV10 single point with Bader charges (8 atoms, 320 k-points, spin-polarised): 57 s on 16 vCPUs (Intel Xeon)."]}}